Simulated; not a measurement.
{"material": "amorphous SiO₂/largely crystalline HfO₂ with an oxide layer of 75% Li and 25% Ta", "family": "dipole layers between amorphous silica and largely crystalline hafnia", "design": {"dopant": "Ta", "codopant": "Li", "share": 75}, "added_cations_1e14_per_cm2": {"Li": 5.44, "Ta": 1.81}, "method": "Learned potentials made this structure. NEP89 quenched the two films, and PET-MAD relaxed them, and then, with every mass set to 25 u, melted the middle of the stack at 5000 K, held it at 3200 K for 4.5 ps, cooled it to 1400 K in 9 ps and then to 100 K, and relaxed it. r²SCAN at 500 eV (PAW, Γ point, dipole correction) then relaxed it for up to 12 steps, towards 0.12 eV/Å. Atoms tagged 0 stayed where the potentials put them, and those tagged 2 moved as one body. The undoped stacks' and crystalline oxides' values were calculated beforehand in the DFT code, with the same PAW files. A threshold shift is the vacuum step of a blank, which is the same stack with a layer of HfO₂, less this stack's.", "check_against_measurements": "This method missed its check: for six elements, differences between mean shifts were 0.32 V off, where 0.25 was allowed and predicting no change gives 0.44. That supports a large change's direction, and not its size. The other quantities are unchecked. No measured shift was compared for Li.", "limits": "There is no silicon channel, gate metal or fixed charge, and the layer was put at the interface by hand. The potentials have no explicit long-range electrostatics. PET-MAD's energies favour large dipoles more than r²SCAN's do, so it probably exaggerates differences between layers. The slab's free faces can set its gap. The melt's height is fixed by an assumed volume for each oxide, which the added thickness mostly repeats.", "note": "This is one small glass. Its step scatters from glass to glass by 0.6 to 1.2 V, depending on the layer, so only the mean of many is a prediction. A state's shares are as the DFT code divides it among the atoms, and another division would give other shares.", "zero_of_the_shifts": "The blank only adds HfO₂ to HfO₂, which should shift nothing, yet its vacuum step lies 0.26 ± 0.05 V from that of the stack with no layer, for an unknown cause. So the zero of these shifts is unsure by about that much, and those from the blank were mostly more negative than the measured ones.", "threshold_shift_of_all_cells_V": {"mean": -0.899, "standard_error": 0.077, "cells": 127, "mean_from_the_stack_with_no_layer": -0.644}, "r2SCAN": {"vacuum_step_hafnia_less_silica_eV": 0.132, "slab_gap_eV": 3.647, "highest_filled_state_shares": {"O": 0.95, "Si": 0.0, "Hf": 0.05, "Li": 0.0, "Ta": 0.0}, "lowest_empty_state_shares": {"O": 0.4, "Si": 0.01, "Hf": 0.19, "Li": 0.0, "Ta": 0.4}, "threshold_shift_V": -2.059, "largest_force_left_eV_per_angstrom": 0.049, "dopants": {"Li": {"effective_coordination_number": 3.02, "oxygen_bond_angstrom": 1.936, "share_of_its_oxygens_on_Si": 0.73, "share_of_its_oxygens_on_Hf": 0.33}, "Ta": {"effective_coordination_number": 4.88, "oxygen_bond_angstrom": 1.935, "share_of_its_oxygens_on_Si": 0.18, "share_of_its_oxygens_on_Hf": 0.91}}, "Si_O_Si_bridges": 41, "oxygens_on_one_Si": 15, "O_O_bonds": 0}, "structure_from_the_learned_potentials": {"cell_angstrom": [10.5, 10.5, 28.0], "elements": "O O O O Si O O Si Si Si O O Si O O O O Si Si O O O O O Si Si O Si O O O O O Si Si Si O Si Si Si Si O O O O O O Si O O O O O O O O O O Si Si Si O O Si O O Si O O O Si O O O O O Hf O O Hf O O O O Hf O O O O O O O Hf O Hf O Hf O O Hf O O Hf Hf Hf Hf O Hf Hf O O Hf O O Hf O O O O O O Hf Hf O Hf O O O O O Hf Hf Hf O O Hf O Hf O O Hf O O O O Li Ta O O Li Li Li Li Ta O O O O Li O", "tags": "1011010000011000100100010110010101111111100011011001010111101110100100012111122221221221111122111222111211122112121221212111211212122222122112221111111111111111", "positions_angstrom": [[2.849, 8.117, 8.925], [8.428, 9.501, 7.393], [1.124, 2.802, 9.665], [2.071, 4.188, 14.615], [6.46, 1.243, 5.916], [9.14, 8.41, 11.659], [7.334, 5.438, 5.633], [0.918, 10.482, 6.431], [5.293, 10.36, 8.161], [8.407, 6.592, 6.092], [3.147, 2.494, 6.0], [10.426, 5.257, 14.779], [8.038, 7.355, 11.004], [2.041, 4.934, 5.97], [6.105, 4.55, 7.883], [6.341, 0.931, 7.509], [5.217, 0.101, 9.796], [0.314, 2.493, 8.243], [7.405, 8.448, 8.088], [1.195, 9.552, 11.567], [0.814, 1.424, 7.153], [8.409, 8.034, 5.261], [5.873, 8.886, 7.7], [4.719, 5.245, 10.004], [0.693, 5.272, 6.837], [6.838, 5.837, 13.302], [3.97, 8.585, 16.852], [3.574, 0.929, 6.045], [9.287, 2.164, 8.636], [5.203, 2.652, 9.505], [3.861, 0.274, 7.52], [2.696, 10.411, 13.593], [2.281, 0.068, 5.533], [10.306, 9.133, 10.803], [3.108, 6.907, 12.934], [1.064, 5.007, 13.609], [5.649, 1.937, 11.966], [1.376, 7.991, 8.439], [8.986, 1.423, 10.05], [9.01, 6.208, 15.42], [1.4, 0.247, 12.729], [7.872, 6.982, 7.584], [10.147, 10.115, 5.482], [5.003, 0.852, 5.246], [8.741, 5.971, 10.661], [0.234, 8.025, 9.653], [0.218, 3.897, 7.502], [5.84, 1.508, 10.402], [1.668, 1.656, 11.919], [9.927, 5.966, 6.066], [1.153, 6.205, 8.065], [6.672, 4.456, 12.392], [7.592, 0.254, 5.256], [3.806, 5.403, 12.99], [3.555, 4.084, 8.01], [7.43, 1.317, 10.275], [5.588, 3.12, 14.314], [8.251, 5.748, 14.024], [0.727, 2.777, 11.269], [6.264, 4.364, 6.251], [6.494, 2.913, 12.961], [9.741, 0.004, 10.128], [1.514, 6.469, 13.084], [4.898, 4.13, 8.924], [9.615, 2.436, 11.192], [6.743, 2.852, 5.802], [3.355, 4.049, 6.384], [0.681, 4.121, 12.236], [0.94, 9.397, 7.635], [4.732, 4.597, 5.696], [8.635, 9.6, 5.784], [7.457, 8.244, 9.724], [4.601, 9.502, 20.938], [5.742, 5.872, 14.503], [6.816, 4.099, 17.457], [7.468, 6.855, 16.31], [7.55, 5.892, 18.308], [7.37, 0.756, 22.698], [2.072, 9.5, 20.732], [0.83, 2.502, 22.32], [7.37, 7.758, 22.71], [0.179, 2.333, 15.366], [7.37, 4.251, 22.704], [4.927, 4.256, 22.746], [9.087, 9.528, 18.408], [4.926, 7.75, 22.749], [4.606, 2.504, 20.933], [8.68, 7.651, 18.994], [8.597, 0.787, 19.112], [8.605, 4.364, 19.197], [3.766, 4.231, 19.118], [7.958, 2.436, 13.354], [6.075, 2.503, 22.327], [9.848, 9.502, 20.941], [3.778, 2.46, 18.29], [0.646, 9.957, 18.293], [7.941, 2.669, 18.389], [4.928, 0.755, 22.749], [7.321, 6.011, 20.749], [6.074, 9.502, 22.33], [1.872, 2.531, 17.631], [3.09, 7.728, 19.108], [9.08, 1.27, 14.551], [0.825, 6.003, 22.323], [0.431, 4.11, 16.591], [2.632, 9.49, 18.329], [2.392, 10.482, 16.404], [3.487, 7.752, 21.218], [6.07, 6.003, 22.33], [1.563, 5.33, 17.624], [10.494, 0.389, 13.459], [8.734, 7.754, 21.231], [3.569, 7.498, 11.541], [7.32, 9.504, 20.745], [5.381, 7.133, 16.206], [4.604, 6.004, 20.93], [10.182, 4.256, 22.751], [9.945, 2.689, 17.791], [2.123, 7.756, 22.696], [3.824, 5.804, 16.273], [9.85, 6.006, 20.937], [3.31, 5.952, 18.268], [0.698, 1.023, 16.826], [3.453, 0.624, 19.05], [3.49, 4.254, 21.215], [9.271, 5.368, 16.826], [9.424, 7.789, 15.253], [2.077, 2.505, 20.732], [5.195, 0.612, 15.408], [2.123, 4.249, 22.689], [4.063, 4.518, 14.778], [3.492, 0.753, 21.215], [8.738, 4.255, 21.23], [10.183, 0.754, 22.749], [9.853, 2.506, 20.937], [0.828, 9.5, 22.322], [7.444, 9.445, 17.253], [8.74, 0.754, 21.227], [2.123, 0.75, 22.686], [4.2, 3.099, 16.391], [3.822, 9.642, 15.079], [2.074, 6.009, 20.736], [10.181, 7.751, 22.754], [7.325, 2.508, 20.743], [6.829, 7.02, 12.15], [0.666, 2.775, 19.362], [5.92, 2.115, 16.136], [3.535, 7.81, 14.229], [9.555, 10.41, 16.274], [3.051, 8.965, 10.62], [10.181, 6.141, 9.57], [8.744, 4.385, 11.648], [4.996, 6.097, 11.485], [7.867, 8.958, 15.518], [7.802, 2.001, 16.17], [7.89, 10.223, 14.182], [5.77, 1.775, 17.995], [5.569, 6.515, 18.122], [3.595, 6.66, 9.741], [6.008, 8.658, 15.033]]}, "structure_after_r2SCAN": {"cell_angstrom": [10.5, 10.5, 28.0], "elements": "O O O O Si O O Si Si Si O O Si O O O O Si Si O O O O O Si Si O Si O O O O O Si Si Si O Si Si Si Si O O O O O O Si O O O O O O O O O O Si Si Si O O Si O O Si O O O Si O O O O O Hf O O Hf O O O O Hf O O O O O O O Hf O Hf O Hf O O Hf O O Hf Hf Hf Hf O Hf Hf O O Hf O O Hf O O O O O O Hf Hf O Hf O O O O O Hf Hf Hf O O Hf O Hf O O Hf O O O O Li Ta O O Li Li Li Li Ta O O O O Li O", "tags": "1011010000011000100100010110010101111111100011011001010111101110100100012111122221221221111122111222111211122112121221212111211212122222122112221111111111111111", "positions_angstrom": [[2.831, 8.098, 8.928], [8.428, 9.501, 7.393], [1.166, 2.758, 9.626], [2.064, 3.981, 14.569], [6.46, 1.243, 5.916], [9.158, 8.322, 11.633], [7.334, 5.438, 5.633], [0.918, 10.482, 6.431], [5.293, 10.36, 8.161], [8.407, 6.592, 6.092], [3.147, 2.494, 6.0], [10.399, 4.972, 14.669], [8.047, 7.28, 10.971], [2.041, 4.934, 5.97], [6.105, 4.55, 7.883], [6.341, 0.931, 7.509], [5.225, 0.079, 9.781], [0.314, 2.493, 8.243], [7.405, 8.448, 8.088], [1.226, 9.48, 11.406], [0.814, 1.424, 7.153], [8.409, 8.034, 5.261], [5.873, 8.886, 7.7], [4.712, 5.25, 9.989], [0.693, 5.272, 6.837], [6.824, 5.671, 13.199], [4.118, 8.457, 16.747], [3.574, 0.929, 6.045], [9.287, 2.164, 8.636], [5.185, 2.643, 9.487], [3.861, 0.274, 7.52], [2.742, 10.253, 13.453], [2.281, 0.068, 5.533], [10.276, 9.084, 10.753], [3.066, 6.766, 12.922], [1.096, 4.851, 13.563], [5.579, 1.828, 11.937], [1.361, 7.982, 8.43], [8.98, 1.393, 10.034], [8.985, 5.904, 15.299], [1.449, 0.129, 12.61], [7.872, 6.982, 7.584], [10.147, 10.115, 5.482], [5.003, 0.852, 5.246], [8.75, 5.897, 10.614], [0.172, 7.985, 9.584], [0.218, 3.897, 7.502], [5.822, 1.489, 10.373], [1.735, 1.562, 11.851], [9.927, 5.966, 6.066], [1.153, 6.205, 8.065], [6.623, 4.324, 12.248], [7.592, 0.254, 5.256], [3.718, 5.243, 12.941], [3.555, 4.084, 8.01], [7.42, 1.368, 10.257], [5.637, 3.027, 14.249], [8.239, 5.434, 13.884], [0.786, 2.686, 11.225], [6.264, 4.364, 6.251], [6.48, 2.804, 12.876], [9.668, -0.061, 10.088], [1.476, 6.362, 13.134], [4.898, 4.13, 8.924], [9.677, 2.349, 11.178], [6.743, 2.852, 5.802], [3.355, 4.049, 6.384], [0.766, 4.038, 12.149], [0.94, 9.397, 7.635], [4.732, 4.597, 5.696], [8.635, 9.6, 5.784], [7.46, 8.211, 9.717], [4.688, 9.094, 20.751], [5.713, 5.726, 14.37], [6.848, 3.698, 17.217], [7.517, 6.527, 16.156], [7.594, 5.52, 18.141], [7.457, 0.348, 22.511], [2.16, 9.093, 20.545], [0.917, 2.095, 22.134], [7.457, 7.35, 22.523], [0.196, 2.021, 15.206], [7.457, 3.843, 22.517], [5.014, 3.849, 22.56], [9.098, 9.114, 18.272], [5.014, 7.343, 22.562], [4.693, 2.097, 20.746], [8.736, 7.224, 18.827], [8.668, 0.403, 18.931], [8.61, 3.966, 19.013], [3.819, 3.832, 18.955], [7.945, 2.289, 13.215], [6.162, 2.095, 22.14], [9.936, 9.094, 20.754], [3.764, 2.08, 18.118], [0.641, 9.547, 18.066], [7.976, 2.265, 18.243], [5.015, 0.347, 22.562], [7.408, 5.603, 20.562], [6.161, 9.094, 22.143], [1.868, 2.149, 17.475], [3.155, 7.365, 18.907], [9.051, 1.047, 14.356], [0.912, 5.595, 22.136], [0.448, 3.776, 16.439], [2.658, 9.132, 18.157], [2.403, 10.199, 16.245], [3.574, 7.345, 21.031], [6.157, 5.596, 22.143], [1.621, 4.942, 17.474], [10.506, 0.214, 13.264], [8.821, 7.347, 21.044], [3.486, 7.368, 11.517], [7.407, 9.096, 20.558], [5.439, 6.969, 16.12], [4.691, 5.597, 20.743], [10.27, 3.849, 22.564], [9.965, 2.315, 17.632], [2.21, 7.348, 22.509], [3.84, 5.664, 16.157], [9.937, 5.598, 20.75], [3.358, 5.568, 18.148], [0.664, 0.674, 16.652], [3.496, 0.236, 18.886], [3.577, 3.846, 21.028], [9.281, 5.034, 16.695], [9.444, 7.47, 15.055], [2.164, 2.098, 20.545], [5.226, 0.491, 15.215], [2.211, 3.842, 22.502], [4.058, 4.342, 14.716], [3.579, 0.345, 21.028], [8.825, 3.847, 21.043], [10.27, 0.346, 22.563], [9.94, 2.099, 20.75], [0.916, 9.093, 22.135], [7.493, 9.052, 17.1], [8.828, 0.346, 21.04], [2.21, 0.343, 22.499], [4.195, 2.903, 16.291], [3.882, 9.503, 14.963], [2.161, 5.602, 20.549], [10.268, 7.343, 22.567], [7.413, 2.101, 20.556], [6.847, 6.912, 12.108], [0.723, 2.355, 19.181], [5.974, 1.972, 16.028], [3.573, 7.658, 14.18], [9.532, 10.076, 16.02], [3.025, 8.881, 10.64], [10.215, 6.093, 9.574], [8.772, 4.326, 11.676], [4.951, 6.069, 11.479], [7.973, 8.728, 15.314], [7.844, 1.662, 16.007], [7.935, 9.98, 13.94], [5.773, 1.448, 17.838], [5.632, 6.158, 17.975], [3.516, 6.601, 9.744], [6.103, 8.441, 14.885]]}, "run_times": ["melt and quench of 2 cells with the learned potential PET-MAD, 64 runs (160 atoms): 2,686 to 5,239 s each on 4 vCPUs (AMD EPYC, Intel Xeon).", "r²SCAN relaxation, 127 runs (160 atoms): 99 to 911 s each on 16 vCPUs (AMD EPYC, Intel Xeon).", "HSE06 single point, 3 runs (160 atoms): 622 to 738 s each on 16 vCPUs (Intel Xeon)."]}